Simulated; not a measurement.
{"formula": "Ag7Hf6F31", "space_group": "R-3", "property": "orbital make-up of the electronic states", "method": {"name": "r²SCAN, with Löwdin's projections of the states", "program": "our DFT code", "known_error": "In our tests on 61 crystals, our DFT code and VASP agreed within 0.05 eV on a centre and 1 point on a share nine times in ten, but another choice of orbitals often changes a share by 10 to 60% of itself, and typically moves a centre by 0.1 eV, or by 0.3 for an early metal's d and 0.7 for a metal's p."}, "notes": ["Our DFT code projects the states on free atoms' orbitals, made orthogonal by Löwdin's method, and our own script averages over energy, so counts and shares are approximate.", "A shell's centre is the mean energy of the middle 80% of its filled states, over all its element's atoms, and its marks are the means around their 10% and 90% points. Its count includes its share of the bonds, so a formally empty shell has one too.", "What a shell has below the lowest energy that is counted, as in the 2s bands of N, O and F, is left out, so its count can be short.", "Energies are from the valence-band top, and states are counted down to −12 eV. A shell may have gaps between its marks, so its centre is a mean and needn't be a level. Weight in a distant band can pull a mark far out, and the centre too.", "The shares of the highest filled and the lowest empty state are means over any states that are degenerate with them. Those within 0.3 eV can differ, since a flatter band nearby can outweigh that state.", "These states are calculated without spin–orbit coupling, which would split Hf 5d.", "The remaining notes are on the crystal's structure and ground state.", "r²SCAN puts Cu's and Ag's filled d levels too high, so such a compound's gap is typically 1 to 2 eV too narrow, and can close."], "caution": "Some of these results are doubtful; see the notes after them.", "structure": {"cell": {"a": 13.888, "c": 9.76}, "sites": [["Ag", "3a", 0, 0, 0], ["Ag", "18f", 0.0299, 0.4462, 0.656], ["Hf", "18f", 0.0545, 0.8664, 0.3303], ["F", "3b", 0, 0, 0.5], ["F", "18f", 0.0229, 0.448, 0.9266], ["F", "18f", 0.0364, 0.9113, 0.7151], ["F", "18f", 0.0417, 0.4289, 0.4022], ["F", "18f", 0.0475, 0.2099, 0.4976], ["F", "18f", 0.0547, 0.876, 0.1197]], "relaxed_in": "r²SCAN", "starting_structure": "a calculated one from the Materials Cloud three-dimensional crystals database, as copied in the data set Massive Atomic Diversity"}, "values": {"filled_shells": {"Ag 4d": {"electrons_per_atom": 10.0, "centre_eV": -0.55, "lower_mark_eV": -1.9, "upper_mark_eV": -0.1}, "Hf 5d": {"electrons_per_atom": 1.4, "centre_eV": -5.85, "lower_mark_eV": -6.7, "upper_mark_eV": -3.9}, "F 2p": {"electrons_per_atom": 5.6, "centre_eV": -4.45, "lower_mark_eV": -6.3, "upper_mark_eV": -2.8}}, "shares_within_0.3_eV_of_the_valence_band_top_percent": {"Ag 4d": 85, "F 2p": 14, "Hf 5d": 1, "the rest": 1}, "shares_within_0.3_eV_of_the_conduction_band_bottom_percent": {"F 2p": 5, "Hf 5d": 3, "the rest": 92}, "shares_of_the_highest_filled_state_percent": {"Ag 4d": 82, "F 2p": 18}, "shares_of_the_lowest_empty_state_percent": {"F 2p": 3, "Hf 5d": 3, "the rest": 94}}, "ground_state": {"method": "r²SCAN", "program": "our DFT code", "energy_above_hull_meV_per_atom": 0, "magnetic_order": "none"}, "notes_on_the_results": {"notes": ["The rest of the states lies in shells that aren't named, such as most elements' outer s, or in no orbital, as between the atoms. At the conduction-band bottom it is so large that the named shells are a poor description. Most metals' empty p shells aren't projected on, so their neighbours' counts and shares take in part of that weight."]}, "run_times": {"this_property": ["Our DFT code, r²SCAN single point with density of states (44 atoms, 4×4×4 k-mesh, 8×8×8 k-mesh for the density of states): 2.1 min on 16 vCPUs (AMD EPYC)."]}}